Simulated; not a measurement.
{"formula": "Ta6CoSn2", "space_group": "P-62m", "property": "magnetic moments under pressure", "method": {"name": "r²SCAN, from cells of slightly less and more volume with the shape and atoms relaxed, at 0 K", "program": "dft", "known_error": "In our tests of r²SCAN on three strongly magnetic metals, the net moment's fall with pressure was within 12% of the measured one in two of them, but three times too small in YFe₂, and in 29 crystals whose d ln m/d ln V was 1 or more, another meta-GGA found no magnetic order in half, and typically differed by a factor of two in the rest."}, "notes": ["The values leave out spin–orbit coupling.", "The remaining notes are on the crystal's structure and ground state.", "r²SCAN puts the magnetic metals Cr, Fe and Co too low in energy beside many of their compounds, so one that has been made can seem unstable, most of all where that element is among its competing phases."], "caution": "The crystal's structure or ground state is in some doubt; see the notes after the results.", "structure": {"cell": {"a": 7.363, "c": 3.442}, "sites": [["Ta", "3f", 0.3854, 0, 0], ["Ta", "3g", 0.7595, 0, 0.5], ["Co", "1a", 0, 0, 0], ["Sn", "2d", "1/3", "2/3", 0.5]], "relaxed_in": "r²SCAN", "starting_structure": "a calculated one from the Alexandria database"}, "values": {"log_moment_slope_with_log_volume": 4.64, "hydrostatic_bulk_modulus_GPa": 187}, "ground_state": {"method": "r²SCAN", "program": "dft", "energy_above_hull_meV_per_atom": 104, "magnetic_order": "antiferromagnetic", "kind_of_order_is_decided_in_this_method": false}, "notes_on_the_results": {"notes": ["With 2% less and more volume (steps of 0.02 in ln V), and the shape and atoms relaxed, in the same magnetic order, the pressure changes by +3.92 and −3.56 GPa, which is a bulk modulus of 187 GPa. Each 1% of volume changes a by 0.30% and c by 0.40%.", "The integral of the spin density's size, which is 0.07 μB per atom, changes by −8.94% when squeezed and by +9.61% when stretched, so d ln m/d ln V is 4.64.", "The remaining notes are on the crystal's structure and ground state.", "The magnetic order is undecided, since the lowest states are too close to rank with confidence. DFT often gives a metal weak moments that the real one lacks, so this one's may not be real."]}, "run_times": {"this_property": ["r²SCAN relaxation in a fixed cell, 5 runs (18 atoms, 7×7×7 k-mesh, spin-polarised): from 71 s (3 steps) to 2.1 min (4 steps) on 16 vCPUs (Intel Xeon), summing to 7.9 min."]}}